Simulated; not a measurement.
{"formula": "Rh2MnSn", "space_group": "Fm-3m", "property": "formation and cohesive energy", "units": {"formation energy": "eV per atom", "cohesive energy": "eV per atom"}, "notes": ["The measured volume is a single paper's, mostly at room temperature, and other papers' can differ from it by 1 or 2%.", "These energies are for 0 K, without zero-point motion, and without spin–orbit coupling unless their method names it.", "The starting structure is a measured one from the Crystallography Open Database, with 4 atoms in the primitive cell.", "Each ground state has the lowest of a few collinear magnetic orders, which needn't be the real crystal's.", "A method without structure_from relaxed the crystal itself. Its time sums all of its runs on this crystal, with any search of magnetic orders. A method with structure_from starts from that ground state, whose runs its time leaves out, and so does one with relaxed_again_from, which then relaxes the crystal by its own method. Runs on elements and free atoms, which many crystals share, are mostly left out too. Machines differ, so like runs' times can differ severalfold. K-points are counted before symmetry."], "notes_on_several_methods": [{"methods": ["r²SCAN", "r²SCAN+D3", "r²SCAN+D4", "r²SCAN, corrected for spin–orbit coupling"], "note": "r²SCAN puts grey tin, the reference for Sn, too far below white tin, so a metal's formation energy can be about 0.1 eV too high for each Sn atom."}], "calculated": {"learned potentials": [{"method": "MACE-MPA-0 (a learned potential that was trained on PBE), at its own relaxed structure and not DFT's", "program": "UPET 0.3.1; MACE 0.3.16; ASE 3.30", "values": {"formation energy": -0.451}, "vCPU_hours": 0.29, "longest_run": "The learned potentials MACE-MPA-0, PET-MAD, PET-OMat and PET-OMATPES, relaxation in each (8 atoms): 31 s on 4 vCPUs (AMD EPYC)", "time_is_shared_with": ["PET-OMATPES", "PET-OMat"]}, {"method": "PET-OMat (a learned potential that was trained on PBE), at its own relaxed structure and not DFT's", "program": "UPET 0.3.1; MACE 0.3.16; ASE 3.30", "values": {"formation energy": -0.407}, "vCPU_hours": 0.29, "longest_run": "The learned potentials MACE-MPA-0, PET-MAD, PET-OMat and PET-OMATPES, relaxation in each (8 atoms): 31 s on 4 vCPUs (AMD EPYC)", "time_is_shared_with": ["PET-OMATPES", "MACE-MPA-0"]}, {"method": "PET-OMATPES (a learned potential that was trained on r²SCAN), at its own relaxed structure and not DFT's", "program": "UPET 0.3.1; MACE 0.3.16; ASE 3.30", "notes": ["In our tests against r²SCAN, PET-OMATPES's formation energies were typically 0.05 eV too low for each Mn (with a scatter of 0.07)."], "values": {"formation energy": -0.626}, "vCPU_hours": 0.29, "longest_run": "The learned potentials MACE-MPA-0, PET-MAD, PET-OMat and PET-OMATPES, relaxation in each (8 atoms): 31 s on 4 vCPUs (AMD EPYC)", "time_is_shared_with": ["PET-OMat", "MACE-MPA-0"]}], "the local density approximation": [{"method": "LDA", "program": "our DFT code", "notes": ["Its PAW files were made for PBE, and in tests two programs' LDA formation energies typically differed by 0.01 eV per atom, and by 0.02 in oxides."], "values": {"formation energy": -0.301}, "volume_above_measured_percent": -5.2, "magnetic_order": "antiferromagnetic", "vCPU_hours": 0.3, "longest_run": "Our DFT code, LDA relaxation (8 atoms, 360 k-points, spin-polarised, 8 steps): 31 s on 4 vCPUs (Intel Xeon)"}], "GGAs": [{"method": "AM05", "program": "VASP 6.6.1", "values": {"formation energy": -0.407}, "volume_above_measured_percent": -2.7, "magnetic_order": "antiferromagnetic", "notes_on_the_results": {"notes": ["Its formation energy is from fcc Rh (space group Fm-3m), fcc Mn (space group Fm-3m, not its usual form) and grey Sn (space group Fd-3m)."]}}, {"method": "BLYP", "program": "our DFT code", "values": {"formation energy": -0.301}, "volume_above_measured_percent": 7.3, "magnetic_order": "antiferromagnetic", "vCPU_hours": 0.3, "longest_run": "Our DFT code, BLYP relaxation (8 atoms, 256 k-points, spin-polarised, 8 steps): 31 s on 4 vCPUs (Intel Xeon)"}, {"method": "PBE", "program": "VASP 6.6.1", "values": {"formation energy": -0.409}, "volume_above_measured_percent": 2.0, "magnetic_order": "antiferromagnetic"}, {"method": "PBE", "program": "our DFT code", "values": {"formation energy": -0.41}, "volume_above_measured_percent": 1.9, "magnetic_order": "antiferromagnetic", "vCPU_hours": 0.54, "longest_run": "Our DFT code, PBE relaxation (8 atoms, 720 k-points, spin-polarised, 4 steps): 41 s on 16 vCPUs (Intel Xeon)"}, {"method": "PBEsol", "program": "our DFT code", "values": {"formation energy": -0.384}, "volume_above_measured_percent": -2.4, "magnetic_order": "antiferromagnetic", "vCPU_hours": 0.36, "longest_run": "Our DFT code, PBEsol relaxation (8 atoms, 288 k-points, spin-polarised, 8 steps): 34 s on 4 vCPUs (Intel Xeon)", "notes_on_the_results": {"notes": ["Its formation energy is from fcc Rh (space group Fm-3m), α-Mn (space group I-43m, taken as ferrimagnetic, unlike the real metal) and white Sn (space group I4_1/amd; PBEsol puts this form 26 meV per atom lower than grey Sn)."]}}, {"method": "PBEsol", "program": "VASP 6.6.1", "values": {"formation energy": -0.38}, "volume_above_measured_percent": -2.3, "magnetic_order": "antiferromagnetic", "notes_on_the_results": {"notes": ["Its formation energy is from fcc Rh (space group Fm-3m), α-Mn (space group I-43m, taken as ferrimagnetic, unlike the real metal) and white Sn (space group I4_1/amd; PBEsol puts this form 30 meV per atom lower than grey Sn)."]}}, {"method": "revPBE", "program": "our DFT code", "values": {"formation energy": -0.436}, "volume_above_measured_percent": 3.8, "magnetic_order": "antiferromagnetic", "vCPU_hours": 0.26, "longest_run": "Our DFT code, revPBE relaxation (8 atoms, 294 k-points, spin-polarised, 7 steps): 29 s on 4 vCPUs (Intel Xeon)"}, {"method": "RPBE", "program": "our DFT code", "values": {"formation energy": -0.445}, "volume_above_measured_percent": 4.5, "magnetic_order": "antiferromagnetic", "vCPU_hours": 0.26, "longest_run": "Our DFT code, RPBE relaxation (8 atoms, 294 k-points, spin-polarised, 7 steps): 37 s on 4 vCPUs (Intel Xeon)"}], "GGAs with dispersion forces": [{"method": "BEEF-vdW", "program": "VASP 6.6.1", "values": {"formation energy": -0.482}, "volume_above_measured_percent": 4.1, "magnetic_order": "antiferromagnetic"}, {"method": "optB86b-vdW", "program": "VASP 6.6.1", "values": {"formation energy": -0.413}, "volume_above_measured_percent": -0.3, "magnetic_order": "antiferromagnetic", "notes_on_the_results": {"notes": ["Its formation energy is from fcc Rh (space group Fm-3m), antiferromagnetic γ-Mn (space group I4/mmm, not its usual form) and white Sn (space group I4_1/amd; optB86b-vdW puts this form 23 meV per atom lower than grey Sn)."]}}, {"method": "optB88-vdW", "program": "VASP 6.6.1", "values": {"formation energy": -0.392}, "volume_above_measured_percent": 1.7, "magnetic_order": "antiferromagnetic"}, {"method": "PBE+D3", "program": "our DFT code", "values": {"formation energy": -0.444}, "volume_above_measured_percent": -1.3, "magnetic_order": "antiferromagnetic", "vCPU_hours": 0.33, "longest_run": "Our DFT code, PBE+D3 relaxation (8 atoms, 294 k-points, spin-polarised, 8 steps): 38 s on 4 vCPUs (Intel Xeon)", "notes_on_the_results": {"notes": ["Its formation energy is from fcc Rh (space group Fm-3m), antiferromagnetic γ-Mn (space group I4/mmm, not its usual form) and white Sn (space group I4_1/amd; PBE+D3 puts this form 49 meV per atom lower than grey Sn)."]}}, {"method": "rev-vdW-DF2", "program": "VASP 6.6.1", "values": {"formation energy": -0.403}, "volume_above_measured_percent": 0.0, "magnetic_order": "antiferromagnetic"}, {"method": "revPBE+D3", "program": "our DFT code", "values": {"formation energy": -0.475}, "volume_above_measured_percent": -2.4, "magnetic_order": "antiferromagnetic", "vCPU_hours": 0.44, "longest_run": "Our DFT code, revPBE+D3 relaxation (8 atoms, 288 k-points, spin-polarised, 8 steps): 36 s on 4 vCPUs (Intel Xeon)", "notes_on_the_results": {"notes": ["Its formation energy is from fcc Rh (space group Fm-3m), antiferromagnetic γ-Mn (space group I4/mmm, not its usual form) and white Sn (space group I4_1/amd; revPBE+D3 puts this form 96 meV per atom lower than grey Sn)."]}}, {"method": "rVV10", "program": "VASP 6.6.1", "values": {"formation energy": -0.353}, "volume_above_measured_percent": 4.0, "magnetic_order": "antiferromagnetic"}, {"method": "vdW-DF-cx", "program": "VASP 6.6.1", "values": {"formation energy": -0.416}, "volume_above_measured_percent": -1.7, "magnetic_order": "antiferromagnetic", "notes_on_the_results": {"notes": ["Its formation energy is from fcc Rh (space group Fm-3m), antiferromagnetic fcc Mn (space group Fm-3m, not its usual form) and white Sn (space group I4_1/amd; vdW-DF-cx puts this form 56 meV per atom lower than grey Sn)."]}}, {"method": "vdW-DF2", "program": "VASP 6.6.1", "values": {"formation energy": -0.285}, "volume_above_measured_percent": 10.7, "magnetic_order": "antiferromagnetic"}, {"method": "vdW-DF3-opt2", "program": "VASP 6.6.1", "values": {"formation energy": -0.395}, "volume_above_measured_percent": -0.4, "magnetic_order": "antiferromagnetic", "notes_on_the_results": {"notes": ["Its formation energy is from fcc Rh (space group Fm-3m), antiferromagnetic fcc Mn (space group Fm-3m, not its usual form) and white Sn (space group I4_1/amd; vdW-DF3-opt2 puts this form 13 meV per atom lower than grey Sn)."]}}, {"method": "BEEF-vdW, with its ensemble's spread", "program": "VASP 6.6.1", "relaxed_again_from": "r²SCAN", "magnetic_order_of_its_ground_state": "ferromagnetic", "uncertainty_of_the_calculation": {"formation energy": 0.15}, "values": {"formation energy": -0.481}}], "meta-GGAs": [{"method": "LAK", "program": "VASP 6.6.1", "values": {"formation energy": -0.604}, "volume_above_measured_percent": 5.9, "magnetic_order": "ferromagnetic"}, {"method": "r²SCAN", "program": "our DFT code", "values": {"formation energy": -0.597, "cohesive energy": 4.94}, "volume_above_measured_percent": 0.5, "magnetic_order": "ferromagnetic", "vCPU_hours": 0.21, "longest_run": "Our DFT code, r²SCAN single point (16 atoms, 128 k-points, spin-polarised, light settings): 28 s on 4 vCPUs (Intel Xeon)"}, {"method": "r²SCAN", "program": "VASP 6.6.1", "values": {"formation energy": -0.594, "cohesive energy": 4.92}, "volume_above_measured_percent": 0.7, "magnetic_order": "ferromagnetic"}, {"method": "r²SCAN", "program": "ABINIT 10.8.3", "values": {"formation energy": -0.595}, "volume_above_measured_percent": 0.8, "magnetic_order": "ferromagnetic"}, {"method": "r²SCAN+D3", "program": "our DFT code", "values": {"formation energy": -0.62}, "volume_above_measured_percent": -0.8, "magnetic_order": "ferromagnetic", "vCPU_hours": 0.28, "longest_run": "Our DFT code, r²SCAN+D3 single point with band energies (4 atoms, 15×15×15 k-mesh, bands at 132 k-points, spin-polarised): 32 s on 4 vCPUs (Intel Xeon)"}, {"method": "r²SCAN+D4", "program": "our DFT code", "values": {"formation energy": -0.609}, "volume_above_measured_percent": -0.4, "magnetic_order": "ferromagnetic", "vCPU_hours": 0.37, "longest_run": "Our DFT code, r²SCAN+D4 single point with band energies (4 atoms, 15×15×15 k-mesh, bands at 132 k-points, spin-polarised): 30 s on 4 vCPUs (Intel Xeon)"}, {"method": "r²SCAN+rVV10", "program": "our DFT code", "values": {"formation energy": -0.617, "cohesive energy": 5.26}, "volume_above_measured_percent": -0.6, "magnetic_order": "ferromagnetic", "vCPU_hours": 0.34, "longest_run": "Our DFT code, r²SCAN+rVV10 single point with band energies (4 atoms, 15×15×15 k-mesh, bands at 132 k-points, spin-polarised): 16 s on 4 vCPUs (Intel Xeon)", "notes_on_the_results": {"notes": ["Its formation energy is from fcc Rh (space group Fm-3m), antiferromagnetic δ-Mn (space group Im-3m, lower in r²SCAN+rVV10 than its usual form) and grey Sn (space group Fd-3m)."]}}, {"method": "SCAN", "program": "VASP 6.6.1", "values": {"formation energy": -0.57}, "volume_above_measured_percent": -0.4, "magnetic_order": "ferromagnetic"}, {"method": "r²SCAN+rVV10, corrected for spin–orbit coupling", "program": "our DFT code", "structure_from": "r²SCAN+rVV10", "spin_orbit_shift_from": {"formation energy": "r²SCAN+rVV10+SOC in our DFT code", "cohesive energy": "r²SCAN+rVV10+SOC in our DFT code"}, "values": {"formation energy": -0.612}, "vCPU_hours": 0.16, "longest_run": "Our DFT code, r²SCAN+rVV10+SOC single point with density of states (4 atoms, 13×13×13 k-mesh): 37 s on 16 vCPUs (AMD EPYC)", "notes_on_the_results": {"notes": ["Its formation energy is from fcc Rh (space group Fm-3m), antiferromagnetic δ-Mn (space group Im-3m, lower in r²SCAN+rVV10 than its usual form) and grey Sn (space group Fd-3m)."]}}, {"method": "r²SCAN, corrected for spin–orbit coupling", "program": "our DFT code", "structure_from": "r²SCAN", "spin_orbit_shift_from": {"formation energy": "r²SCAN+SOC in our DFT code", "cohesive energy": "r²SCAN+SOC in our DFT code"}, "values": {"formation energy": -0.592}, "vCPU_hours": 0.26, "longest_run": "Our DFT code, r²SCAN+SOC single point with density of states (4 atoms, 13×13×13 k-mesh): 3.9 min on 4 vCPUs (Intel Xeon)"}], "hybrid functionals": [{"method": "B3LYP", "program": "our DFT code", "values": {"formation energy": -0.691}, "volume_above_measured_percent": 5.2, "magnetic_order": "ferromagnetic", "vCPU_hours": 14, "longest_run": "Our DFT code, B3LYP relaxation (8 atoms, 256 k-points, spin-polarised, 5 steps): 29 min on 16 vCPUs (AMD EPYC)"}, {"method": "HSE06", "program": "our DFT code", "values": {"formation energy": -0.813}, "volume_above_measured_percent": 0.8, "magnetic_order": "ferromagnetic", "vCPU_hours": 4.3, "longest_run": "Our DFT code, HSE06 relaxation (8 atoms, 256 k-points, spin-polarised, 4 steps): 6.0 min on 16 vCPUs (AMD EPYC)"}, {"method": "HSEsol", "program": "our DFT code", "values": {"formation energy": -0.83}, "volume_above_measured_percent": -1.9, "magnetic_order": "ferromagnetic", "vCPU_hours": 4.6, "longest_run": "Our DFT code, HSEsol relaxation (8 atoms, 256 k-points, spin-polarised, 5 steps): 7.7 min on 16 vCPUs (AMD EPYC)"}, {"method": "PBE0", "program": "our DFT code", "values": {"formation energy": -0.852}, "volume_above_measured_percent": 0.8, "magnetic_order": "ferromagnetic", "vCPU_hours": 7.3, "longest_run": "Our DFT code, PBE0 single point (8 atoms, 256 k-points, spin-polarised): 7.5 min on 16 vCPUs (Intel Xeon)"}, {"method": "r²SCAN0", "program": "our DFT code", "values": {"formation energy": -0.901}, "volume_above_measured_percent": -0.3, "magnetic_order": "ferromagnetic", "vCPU_hours": 6.6, "longest_run": "Our DFT code, r²SCAN0 relaxation (8 atoms, 256 k-points, spin-polarised, 4 steps): 11 min on 16 vCPUs (Intel Xeon)"}, {"method": "r²SCANh", "program": "our DFT code", "values": {"formation energy": -0.73}, "volume_above_measured_percent": 0.2, "magnetic_order": "ferromagnetic", "vCPU_hours": 6.2, "longest_run": "Our DFT code, r²SCANh relaxation (8 atoms, 256 k-points, spin-polarised, 4 steps): 14 min on 16 vCPUs (AMD EPYC)"}, {"method": "HSE06, corrected for spin–orbit coupling", "program": "our DFT code", "structure_from": "HSE06", "spin_orbit_shift_from": {"formation energy": "r²SCAN+SOC in our DFT code"}, "values": {"formation energy": -0.809}, "vCPU_hours": 0.44, "longest_run": "Our DFT code, r²SCAN+SOC single point with density of states (4 atoms, 13×13×13 k-mesh): 98 s on 16 vCPUs (Intel Xeon)"}], "the RPA": [{"method": "RPA", "program": "VASP 6.6.1", "structure_from": "r²SCAN", "magnetic_order_of_its_ground_state": "ferromagnetic", "qualified_as": {"formation energy": "from α-Mn and white Sn"}, "uncertainty_of_the_calculation": {"formation energy": 0.04, "cohesive energy": 0.14}, "notes": ["In our two tests on magnetic alloys the RPA was no surer than r²SCAN.", "The RPA's orbitals, r²SCAN's and not PBEsol's, were chosen here partly because they matched measured energies and volumes slightly better, in tests that may have included this crystal."], "values": {"formation energy": -0.64, "cohesive energy": 4.9}}]}, "without_a_value": [{"methods": ["PBE+U in our DFT code"], "why": "Our set-up doesn't run it: PBE+U's Hubbard U and elements' energies were fitted to oxides, and don't hold in an alloy."}, {"methods": ["revTPSS in VASP"], "why": "Our set-up doesn't run it."}, {"methods": ["r²SCAN-L in VASP"], "why": "Our set-up doesn't run it."}, {"methods": ["AFQMC on cohesion, on r²SCAN in our DFT code"], "why": "Our set-up doesn't run it: As it's set up here, AFQMC walks closed shells at one k-point, so it takes only an insulator without moments, and this crystal isn't one."}, {"methods": ["diffusion Monte Carlo on cohesion, on r²SCAN in our DFT code"], "why": "Our set-up doesn't run it: As it's set up here, diffusion Monte Carlo takes only an insulator without moments, and this crystal isn't one."}], "notes_on_the_results": {"notes_on_several_methods": [{"methods": ["LDA", "AM05", "BLYP", "PBE", "PBEsol", "revPBE", "RPBE", "BEEF-vdW", "optB86b-vdW", "optB88-vdW", "PBE+D3", "rev-vdW-DF2", "revPBE+D3", "rVV10", "vdW-DF-cx", "vdW-DF2", "vdW-DF3-opt2"], "note": "Its relaxed structure has space group I4/mmm."}, {"methods": ["BLYP", "PBE", "revPBE", "RPBE", "BEEF-vdW"], "note": "Its formation energy is from fcc Rh (space group Fm-3m), α-Mn (space group I-43m, taken as ferrimagnetic, unlike the real metal) and grey Sn (space group Fd-3m)."}, {"methods": ["optB88-vdW", "rev-vdW-DF2", "rVV10", "vdW-DF2"], "note": "Its formation energy is from fcc Rh (space group Fm-3m), antiferromagnetic γ-Mn (space group I4/mmm, not its usual form) and grey Sn (space group Fd-3m)."}, {"methods": ["LAK", "r²SCAN+D3", "r²SCAN+D4", "SCAN", "B3LYP", "HSE06", "HSEsol", "PBE0", "r²SCAN0", "r²SCANh", "HSE06, corrected for spin–orbit coupling"], "note": "Its formation energy is from fcc Rh (space group Fm-3m), antiferromagnetic δ-Mn (space group Im-3m, not its usual form) and grey Sn (space group Fd-3m)."}, {"methods": ["r²SCAN", "r²SCAN, corrected for spin–orbit coupling"], "note": "Its formation energy is from fcc Rh (space group Fm-3m), antiferromagnetic δ-Mn (space group Im-3m, lower in r²SCAN than its usual form) and grey Sn (space group Fd-3m)."}]}}